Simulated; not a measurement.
{"material": "HfRuSi", "space_group": "Ima2 (46)", "method": "Plane-wave PAW DFT in our DFT code, on a perfect, fully ordered crystal, which may really be disordered, or stable only at another pressure or temperature. The main method, r²SCAN, relaxed it at 0 K within its space group, and searched its primitive cell for a lower electronic or magnetic state. Its Fermi surface is in r²SCAN, PBEsol, LAK (the meta-GGA of Lebeda, Aschebrock and Kümmel), HSE06 and r²SCAN with spin–orbit coupling, all from that structure and any moments, with no further search. Spin–orbit coupling is left out unless it's named. The interpolated bands were cut into sheets at a row of energies, for a thermal mean at 295 K, and Chambers's formula was summed over the electrons' semiclassical orbits on them, without magnetic breakdown. Except in any section on phonons, the scattering isn't calculated. Every state is assumed to have either the same mean free path λ or the same relaxation time, whose size then cancels from the weak-field Hall coefficient. In r²SCAN with spin–orbit coupling the sheets are the program's coarser ones, since the run with the usual ones failed. The Hall tensors for assumed scattering in r²SCAN with spin–orbit coupling, at 295 K, and any bands' parts of them, come instead from further runs, in which our own code summed the weak-field limit of Chambers's formula over the sheets' triangles, with no orbits. Those sheets were cut at the usual accuracy, though in r²SCAN with spin–orbit coupling without the program's optional refinement.", "definitions": "The Hall tensor R is that of E = (R B) × J, and is negative for electrons. Its mean is a third of its trace. The Hall density is 1/|eR|, from that mean, and counts the carriers only for a single round pocket. ρλ is the resistivity times an equal path, and its mean is that of the mean conductivity. The Hall mobility is the size of the mean R over the mean resistivity, so in an anisotropic metal it mixes directions. It's left out where the anisotropy is extreme, or puts it above the mobility for every choice of axes. The ballistic conductance is per area of the named plane. x lies along a, y in the plane of a and b, and z at right angles to both.", "tests": "Our tests, as shares of a Hall tensor's largest component (or of 0.5e-10 m³/C, if that is more), for assumed scattering: in the main method, finer meshes and sheets moved about 4,000 metals' tensors at 0 K by a median 0.3%, about one in 100 by over 10%, and the worst by 56%. Our own sum over the triangles stands in for the orbits where the usual sheets failed, where ρλ differs over tenfold between directions, or where the tensors at 0 and 295 K lie very far apart. In PBEsol, VASP with BoltzTraP2 repeated 131 cells of up to 8 atoms within a median 2.5% for equal paths and 5% for equal times, though a tenth were over about 20% off, and the worst 73%. The finer settings moved the mean transverse magnetoresistance at 100 T nm by a median 0.3% of itself and up to 20%, where it's over 0.001%. HSE06's k-mesh is twice as coarse as the others', and neither it nor the phonons' meshes were tested.", "lab_check": "Our Hall coefficients missed their lab check, which was fixed beforehand for equal paths. In 15 nonmagnetic compounds at room temperature, two of them silicides and none an aluminide, the main method's differed from the measured ones by a median 59%, with one sign wrong, and 5 of 14 elements' signs were wrong too. For equal times the compounds' differed by 57%, with no sign wrong. With the phonons' own scattering they differed by 39%, with no sign wrong, in the 14 that gave a value. Most of the measurements are of films or were read off figures, and three doubtful ones were left out. Other studies of three of our worst misses, which we looked for only afterwards, differ from those used by up to tenfold and lie nearer to ours, so these figures may overstate our errors up to twofold.", "series": ["Crystals in Ima2 with 2+4 Ru, 2+4 Si and 2+2+2 X in the primitive cell: Hall coefficients"], "doubts": ["Some of these results are doubtful; see the notes after them."], "with_the_phonons'_scattering": "Its phonons weren't calculated, so its stability is unchecked too.", "Hall_coefficient_at_295_K_for_assumed_scattering_1e-10_m3_C": {"r²SCAN": {"equal_mean_free_paths": {"field along a": 14.8, "field along b": 3.7, "field along c": -0.102, "mean": 6.12}, "equal_relaxation_times": {"field along a": 6.91, "field along b": 4.05, "field along c": -3.31, "mean": 2.55}}, "PBEsol": {"equal_mean_free_paths": {"field along a": 13.4, "field along b": 2.54, "field along c": 1.2, "mean": 5.7}, "equal_relaxation_times": {"field along a": 7.67, "field along b": 3.1, "field along c": -2.95, "mean": 2.6}}, "LAK": {"equal_mean_free_paths": {"field along a": 14.0, "field along b": 4.83, "field along c": -3.25, "mean": 5.2}, "equal_relaxation_times": {"field along a": 4.92, "field along b": 5.48, "field along c": -3.76, "mean": 2.21}}, "HSE06": {"equal_mean_free_paths": {"field along a": 13.2, "field along b": 7.4, "field along c": -7.64, "mean": 4.33}, "equal_relaxation_times": {"field along a": 1.61, "field along b": 9.8, "field along c": -5.17, "mean": 2.08}}, "r²SCAN with spin–orbit coupling": {"equal_mean_free_paths": {"field along a": 13.7, "field along b": 4.02, "field along c": -0.975, "mean": 5.57}, "equal_relaxation_times": {"field along a": 7.91, "field along b": 4.35, "field along c": -3.63, "mean": 2.87}}}, "its_mean_for_equal_paths": {"sign": "All 5 methods with a value have it positive, though they share that assumption.", "range_across_methods_1e-10_m3_C": 1.79, "as_percent_of_their_mean_size": 33.0}, "from_that_mean": {"r²SCAN": {"sign": "as of holes", "Hall_density_1e22_per_cm3": 1.02, "Hall_density_per_atom": 0.158, "Hall_mobility_for_each_nm_of_path_cm2_V_s": 2.02}, "PBEsol": {"sign": "as of holes", "Hall_density_1e22_per_cm3": 1.09, "Hall_density_per_atom": 0.169, "Hall_mobility_for_each_nm_of_path_cm2_V_s": 1.99}, "LAK": {"sign": "as of holes", "Hall_density_1e22_per_cm3": 1.2, "Hall_density_per_atom": 0.186, "Hall_mobility_for_each_nm_of_path_cm2_V_s": 1.62}, "HSE06": {"sign": "as of holes", "Hall_density_1e22_per_cm3": 1.44, "Hall_density_per_atom": 0.223, "Hall_mobility_for_each_nm_of_path_cm2_V_s": 1.24}, "r²SCAN with spin–orbit coupling": {"sign": "as of holes", "Hall_density_1e22_per_cm3": 1.12, "Hall_density_per_atom": 0.173, "Hall_mobility_for_each_nm_of_path_cm2_V_s": 1.83}}, "by_band_in_r²SCAN_for_equal_paths": {"about": "The bands near the Fermi level, upwards in energy, but for those with next to no part. Two that a screw axis sticks together on a face of the zone count as one.", "bands": [{"percent_of_the_conductivity": 8.3, "part_of_the_mean_Hall_coefficient_1e-10_m3_C": 5.98}, {"percent_of_the_conductivity": 44.2, "part_of_the_mean_Hall_coefficient_1e-10_m3_C": 4.1}, {"percent_of_the_conductivity": 43.3, "part_of_the_mean_Hall_coefficient_1e-10_m3_C": 0.87}, {"percent_of_the_conductivity": 3.7, "part_of_the_mean_Hall_coefficient_1e-10_m3_C": -3.86}, {"percent_of_the_conductivity": 0.5, "part_of_the_mean_Hall_coefficient_1e-10_m3_C": -0.964}]}, "magnetoresistance": {"about": "The rise of the resistivity in a field, in % and to no finer than 0.001, for equal paths. It depends only on the field times the path. A mean is over fields and currents along x, y and z. These values have no lab check.", "transverse_mean": {"r²SCAN": {"100 T nm": 1.9, "1000 T nm": 41.0}, "PBEsol": {"100 T nm": 1.9, "1000 T nm": 43.0}, "LAK": {"100 T nm": 1.8, "1000 T nm": 37.0}, "HSE06": {"100 T nm": 1.7, "1000 T nm": 31.0}, "r²SCAN with spin–orbit coupling": {"100 T nm": 1.8, "1000 T nm": 40.0}}, "longitudinal_mean": {"r²SCAN": {"100 T nm": 0.52, "1000 T nm": 9.4}, "PBEsol": {"100 T nm": 0.55, "1000 T nm": 10.0}, "LAK": {"100 T nm": 0.51, "1000 T nm": 8.7}, "HSE06": {"100 T nm": 0.51, "1000 T nm": 8.4}, "r²SCAN with spin–orbit coupling": {"100 T nm": 0.48, "1000 T nm": 9.5}}, "in_r²SCAN_at_100_T_nm": {"field along x": {"current along x": 0.1, "current along y": 0.98, "current along z": 0.69}, "field along y": {"current along x": 2.0, "current along y": 0.96, "current along z": 2.1}, "field along z": {"current along x": 1.9, "current along y": 3.5, "current along z": 0.51}}}, "Fermi_surface": {"r²SCAN": {"rho_lambda_1e-16_ohm_m2": {"along a": 14.3, "along b": 78.4, "along c": 60.0, "mean": 30.2}, "mean_speed_1e5_m_s": 3.81, "ballistic_conductance_1e15_S_m2": {"(001)": 0.148, "(100)": 0.39, "(010)": 0.115, "(110)": 0.344, "(101)": 0.294, "(011)": 0.149, "(111)": 0.279}}, "PBEsol": {"rho_lambda_1e-16_ohm_m2": {"along a": 13.5, "along b": 71.0, "along c": 61.5, "mean": 28.7}, "mean_speed_1e5_m_s": 3.54, "ballistic_conductance_1e15_S_m2": {"(001)": 0.149, "(100)": 0.414, "(010)": 0.127, "(110)": 0.366, "(101)": 0.309, "(011)": 0.152, "(111)": 0.294}}, "LAK": {"rho_lambda_1e-16_ohm_m2": {"along a": 15.4, "along b": 86.0, "along c": 59.5, "mean": 32.2}, "mean_speed_1e5_m_s": 3.87, "ballistic_conductance_1e15_S_m2": {"(001)": 0.145, "(100)": 0.364, "(010)": 0.103, "(110)": 0.321, "(101)": 0.276, "(011)": 0.145, "(111)": 0.262}}, "HSE06": {"rho_lambda_1e-16_ohm_m2": {"along a": 16.7, "along b": 95.7, "along c": 63.5, "mean": 34.9}, "mean_speed_1e5_m_s": 4.42, "ballistic_conductance_1e15_S_m2": {"(001)": 0.134, "(100)": 0.336, "(010)": 0.0913, "(110)": 0.296, "(101)": 0.254, "(011)": 0.135, "(111)": 0.242}}, "r²SCAN with spin–orbit coupling": {"rho_lambda_1e-16_ohm_m2": {"along a": 14.4, "along b": 78.0, "along c": 61.5, "mean": 30.4}, "mean_speed_1e5_m_s": 3.76, "ballistic_conductance_1e15_S_m2": {"(001)": 0.145, "(100)": 0.389, "(010)": 0.116, "(110)": 0.343, "(101)": 0.292, "(011)": 0.147, "(111)": 0.277}}}, "at_0_K": {"Hall_coefficient_1e-10_m3_C": {"r²SCAN": {"equal_mean_free_paths": {"field along a": 18.4, "field along b": 5.84, "field along c": 0.275, "mean": 8.16}, "equal_relaxation_times": {"field along a": 7.97, "field along b": 4.43, "field along c": -3.19, "mean": 3.07}}}, "largest_change_of_a_component_with_finer_meshes_and_sheets_in_r²SCAN": {"equal_mean_free_paths": {"1e-10_m3_C": 0.011, "percent_of_the_largest_component": 0.1}, "equal_relaxation_times": {"1e-10_m3_C": 0.023, "percent_of_the_largest_component": 0.3}}}, "copper_calculated_likewise": {"Hall_coefficient_at_295_K_1e-10_m3_C": {"with_the_phonons'_scattering": {"r²SCAN": -0.399, "PBEsol": -0.389, "RPBE": -0.477}, "equal_mean_free_paths": {"r²SCAN": -0.357, "PBEsol": -0.358, "LAK": -0.35, "HSE06": -0.375}, "equal_relaxation_times": {"r²SCAN": -0.452, "PBEsol": -0.453, "LAK": -0.444, "HSE06": -0.472}}, "transverse_magnetoresistance_at_100_T_nm_percent": {"r²SCAN": 0.027, "PBEsol": 0.027, "LAK": 0.027, "HSE06": 0.028}}, "structure_in_r²SCAN": {"conventional_cell": {"lengths_A": [7.3338, 11.4399, 6.6397], "angles_deg": [90.0, 90.0, 90.0]}, "primitive_vectors_A": [[-3.6669, 5.72, 3.3198], [3.6669, -5.72, 3.3198], [3.6669, 5.72, -3.3198]], "fractional_sites": [["Hf", 0.0029, 0.25, 0.2529], ["Hf", 0.9971, 0.75, 0.7471], ["Hf", 0.5768, 0.6073, 0.4695], ["Hf", 0.1378, 0.1073, 0.5305], ["Hf", 0.5778, 0.1303, 0.9475], ["Hf", 0.1827, 0.6303, 0.0525], ["Ru", 0.3355, 0.3355, 0.0], ["Ru", 0.3355, 0.8355, 0.5], ["Ru", 0.8287, 0.2314, 0.65], ["Ru", 0.5814, 0.1787, 0.35], ["Ru", 0.5814, 0.7314, 0.9027], ["Ru", 0.8287, 0.6787, 0.0973], ["Si", 0.6131, 0.8393, 0.2738], ["Si", 0.5655, 0.3393, 0.7262], ["Si", 0.247, 0.5853, 0.6732], ["Si", 0.912, 0.5738, 0.3268], ["Si", 0.912, 0.0853, 0.8382], ["Si", 0.247, 0.0738, 0.1618]]}, "notes_on_the_results": {"doubts": ["In HSE06 the program warned of a possible lower state, with a gap or unpaired spins, though true metals can get that warning too. None was searched for.", "In r²SCAN its ρλ differs 5.5-fold between directions, so a polycrystal's Hall coefficient can lie far from this mean."]}, "run_times": ["relaxation of the crystal in our DFT code, with no result as it ran out of memory: 158 s on 32 vCPUs (AMD EPYC 9755).", "r²SCAN relaxation of the crystal, with a search for lower electronic states, in our DFT code (18 atoms): 294 s on one H100.", "r²SCAN Fermi sheets at 295 K, with their orbits in a magnetic field, in our DFT code (18 atoms): 1,341 s on 16 vCPUs (AMD EPYC 9755).", "r²SCAN Fermi sheets at 0 K, with their orbits in a magnetic field, in our DFT code, 2 runs (18 atoms): 166 to 344 s each on 16 vCPUs (AMD EPYC).", "PBEsol Fermi sheets at 295 K, with their orbits in a magnetic field, in our DFT code (18 atoms): 690 s on 16 vCPUs (AMD EPYC 9755).", "LAK Fermi sheets at 295 K, with their orbits in a magnetic field, in our DFT code (18 atoms): 939 s on 16 vCPUs (AMD EPYC 9755).", "HSE06 Fermi sheets at 295 K, with their orbits in a magnetic field, in our DFT code (18 atoms): 604 s on 16 vCPUs (AMD EPYC).", "r²SCAN with spin–orbit coupling Fermi sheets at 295 K, with their orbits in a magnetic field, in our DFT code, in which at least one calculation stopped for want of memory, 2 runs: 512 to 647 s each on 16 vCPUs (AMD EPYC 9755).", "r²SCAN with spin–orbit coupling Fermi sheets at 295 K, with their orbits in a magnetic field, in our DFT code (18 atoms): 374 s on 32 vCPUs (Intel Xeon).", "r²SCAN with spin–orbit coupling Fermi sheets at 295 K, for the sum over their triangles, in our DFT code, in which at least one calculation stopped for want of memory: 530 s on 16 vCPUs (Intel Xeon).", "r²SCAN with spin–orbit coupling Fermi sheets at 295 K, for the sum over their triangles, in our DFT code (18 atoms): 1,310 s on 32 vCPUs (Intel Xeon)."]}